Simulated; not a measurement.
{"series": "Capture at the levels of La_Al–Mg_Al in α-Al₂O₃", "what_changes": "the charge", "about": "These values are gathered from the members' own records, and the series may have further members that aren't given here. A pair of members is compared in the methods that have both. The methods disagree on it if two put it in opposite orders, each by more than any stated margin, and it's otherwise too close to tell if one is within that margin. Signs are counted likewise. A percentage is null where the mean size is within the margin. Agreement between methods doesn't show that they're right.", "quantities": [{"quantity": "the level above the valence band, in eV", "methods_and_checks": ["DFT, in supercells of 120 to 224 sites, with the screened hybrid HSE06, r²SCAN with 1/ε∞ of exact exchange (DD-r²SCAN), the middle-range hybrid HISS and plain r²SCAN. Each has its own band edges and its own curves, along the line between the two charges' minima. A small v is a vacancy. HSE06's levels passed their lab check, missing 55 measured ones, mostly in Si, Ge and GaN, by 0.13 eV on average (10% of the gap), while HISS's and r²SCAN's failed it. HSE06's differences within a host missed by 0.14 eV, nearly their own mean size, its only three in oxides were about 0.4 eV too shallow, and no gate oxide or silicon nitride was checked."], "members": [{"member": "(+2/+1)", "note": "Its own record has further notes. It's outside the gap in r²SCAN. The search for starts, in HSE06 or r²SCAN, met a state well under its own lowest La_Al–Mg_Al(+1), at this charge or another, in which the host had rearranged further or another defect had formed. That state wasn't taken as a start.", "HSE06": 0.31, "DD-r²SCAN": 1.35, "HISS": 0.79, "r²SCAN": -0.31}, {"member": "(+1/0)", "note": "Its own record has further notes. The search for starts, in HSE06 or r²SCAN, met a state well under its own lowest La_Al–Mg_Al(+1), at this charge or another, in which the host had rearranged further or another defect had formed. That state wasn't taken as a start.", "HSE06": 0.67, "DD-r²SCAN": 1.66, "HISS": 1.12, "r²SCAN": 0.13}, {"member": "(0/-1)", "HSE06": 1.49, "DD-r²SCAN": 2.42, "HISS": 1.89, "r²SCAN": 0.92}], "agreement": {"margin": 0.03, "all methods": {"on_each_pair's_order": {"agree": 3, "disagree": 0}}, "DD-r²SCAN against HSE06": {"on_each_member's_sign": {"agree": 3, "disagree": 0}, "on_each_pair's_order": {"agree": 3, "disagree": 0}, "mean_difference": 0.987, "mean_absolute_difference_as_percent_of_the_mean_size": 119.8, "mean_absolute_difference_in_changes_between_members_as_percent_of_their_mean_size": 9.3}, "HISS against HSE06": {"on_each_member's_sign": {"agree": 3, "disagree": 0}, "on_each_pair's_order": {"agree": 3, "disagree": 0}, "mean_difference": 0.443, "mean_absolute_difference_as_percent_of_the_mean_size": 53.8, "mean_absolute_difference_in_changes_between_members_as_percent_of_their_mean_size": 6.8}, "r²SCAN against HSE06": {"on_each_pair's_order": {"agree": 3, "disagree": 0}, "mean_difference": -0.577, "mean_absolute_difference_as_percent_of_the_mean_size": 70.0, "mean_absolute_difference_in_changes_between_members_as_percent_of_their_mean_size": 6.8}}}, {"quantity": "the mean of the two charges' relaxation energies, in eV", "methods_and_checks": ["DFT, in supercells of 120 to 224 sites, with the screened hybrid HSE06, r²SCAN with 1/ε∞ of exact exchange (DD-r²SCAN), the middle-range hybrid HISS and plain r²SCAN. Each has its own band edges and its own curves, along the line between the two charges' minima. A small v is a vacancy. These missed their lab check: 20 in HSE06, mostly in GaN, were too large by 0.17 eV on average (53% of their mean), as an offset and not a factor, though changes within a host were good to 28%."], "members": [{"member": "(+2/+1)", "note": "Its own record has further notes. HSE06's and r²SCAN's rest on an extended curve. In HSE06, DD-r²SCAN, HISS and r²SCAN La_Al–Mg_Al(+1) changes its electronic state on the way to the conduction band, probably as its remaining hole hops to the carrier's atom.", "HSE06": 1.28, "DD-r²SCAN": 1.67, "HISS": 1.64, "r²SCAN": 0.61}, {"member": "(+1/0)", "note": "Its own record has further notes. HSE06's and r²SCAN's rest on an extended curve.", "HSE06": 1.32, "DD-r²SCAN": 1.66, "HISS": 1.63, "r²SCAN": 0.59}, {"member": "(0/-1)", "note": "r²SCAN's rests on an extended curve.", "HSE06": 1.31, "DD-r²SCAN": 1.57, "HISS": 1.57, "r²SCAN": 0.9}], "agreement": {"margin": 0.03, "all methods": {"on_each_member's_sign": {"agree": 3, "disagree": 0}, "on_each_pair's_order": {"agree": 0}}, "DD-r²SCAN against HSE06": {"on_each_member's_sign": {"agree": 3, "disagree": 0}, "on_each_pair's_order": {"agree": 0, "disagree": 0, "too_close_to_tell": 3}, "mean_difference": 0.33, "mean_absolute_difference_as_percent_of_the_mean_size": 25.3, "mean_absolute_difference_in_changes_between_members_as_percent_of_their_mean_size": null}, "HISS against HSE06": {"on_each_member's_sign": {"agree": 3, "disagree": 0}, "on_each_pair's_order": {"agree": 0, "disagree": 0, "too_close_to_tell": 3}, "mean_difference": 0.31, "mean_absolute_difference_as_percent_of_the_mean_size": 23.8, "mean_absolute_difference_in_changes_between_members_as_percent_of_their_mean_size": null}, "r²SCAN against HSE06": {"on_each_member's_sign": {"agree": 3, "disagree": 0}, "on_each_pair's_order": {"agree": 0, "disagree": 0, "too_close_to_tell": 3}, "mean_difference": -0.603, "mean_absolute_difference_as_percent_of_the_mean_size": 46.3, "mean_absolute_difference_in_changes_between_members_as_percent_of_their_mean_size": null}}}, {"quantity": "the classical barrier to capturing a hole, in eV, where the level is in the gap and the curves give one under 2.5", "methods_and_checks": ["DFT, in supercells of 120 to 224 sites, with the screened hybrid HSE06, r²SCAN with 1/ε∞ of exact exchange (DD-r²SCAN), the middle-range hybrid HISS and plain r²SCAN. Each has its own band edges and its own curves, along the line between the two charges' minima. A small v is a vacancy. These missed their lab check: half of 16 in HSE06 were 0.12 to 2.3 eV where the measured activation energy is under 0.09, so a high one doesn't show that the real capture is slow."], "members": [{"member": "(+2/+1)", "note": "Its own record has further notes. DD-r²SCAN's and HISS's rest on an extended curve.", "DD-r²SCAN": 0.01}, {"member": "(+1/0)", "note": "Its own record has further notes. HSE06's, DD-r²SCAN's and HISS's rest on an extended curve.", "HSE06": 0.05, "DD-r²SCAN": 0.0, "HISS": 0.03, "r²SCAN": 0.09}, {"member": "(0/-1)", "note": "HSE06's, HISS's and r²SCAN's rest on an extended curve.", "HSE06": 0.07, "r²SCAN": 0.01}]}]}